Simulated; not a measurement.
{"material": "amorphous Al₄₉Y₂₄Hf₁₈Zr₉ oxide", "nominal_atomic_percent": {"Al": 18.6, "Hf": 6.83, "O": 62.05, "Y": 9.11, "Zr": 3.42}, "how_its_cells_were_made": "The learned potential PET-MAD-S 1.6 cooled 6 melts of about 101 atoms (starting temperature 3600 to 4300 K) at 80 to 94 K/ps, with its pressure corrected to DFT's, to 45% of their starting temperature, and then to 300 K in a few ps. VASP, in r²SCAN+rVV10 without spin, then relaxed each glass's atoms and volume at 0 K. Springs kept the hot anions from pairing. So fast a quench leaves more disorder than a real glass has, and the composition may really crystallise or unmix.", "cell": "Number 6 of 6. One cell's values scatter about the glass's.", "atoms_in_the_cell": {"Al": 19, "Hf": 6, "O": 62, "Y": 9, "Zr": 4}, "structure": {"method": "A learned potential's quench, last relaxed in r²SCAN+rVV10 by our DFT code.", "cubic_cell_side_angstrom": 10.833, "positions_angstrom": {"Al": [[8.22, 7.79, 8.01], [2.76, 8.63, 8.35], [8.24, 3.54, 7.61], [1.09, 10.36, 6.35], [5.39, 8.0, 6.66], [9.56, 9.68, 2.88], [5.98, 7.19, 3.61], [10.0, 10.12, 0.06], [0.23, 7.44, 9.78], [3.28, 1.91, 6.5], [10.09, 1.95, 10.62], [3.22, 0.86, 4.01], [1.6, 8.99, 3.74], [4.06, 2.55, 1.22], [9.72, 0.79, 8.22], [5.92, 5.5, 8.1], [5.61, 9.34, 9.3], [1.36, 0.32, 1.92], [8.71, 7.16, 4.72]], "Hf": [[1.74, 4.17, 0.36], [7.26, 8.3, 0.45], [10.54, 6.37, 2.48], [6.23, 1.32, 3.56], [0.6, 3.61, 7.83], [9.32, 1.48, 5.38]], "O": [[6.57, 3.28, 3.64], [2.98, 9.96, 3.29], [9.08, 0.36, 9.82], [1.17, 4.87, 2.37], [5.16, 2.58, 6.64], [0.23, 1.72, 9.01], [10.72, 6.44, 0.4], [4.92, 5.35, 6.69], [10.83, 0.7, 0.78], [3.77, 7.71, 7.28], [7.43, 6.31, 0.28], [8.2, 3.9, 5.91], [2.62, 10.77, 0.77], [9.74, 7.11, 8.62], [4.4, 1.53, 2.6], [9.99, 5.9, 4.56], [1.68, 9.91, 7.9], [6.08, 8.14, 2.12], [10.26, 0.03, 6.75], [7.3, 1.04, 5.3], [0.18, 2.59, 6.17], [8.84, 7.87, 6.31], [4.62, 5.19, 9.32], [5.45, 7.82, 10.32], [5.75, 9.55, 7.51], [3.41, 7.11, 1.21], [0.47, 9.75, 2.6], [3.29, 2.62, 4.83], [6.04, 10.14, 0.05], [3.78, 0.98, 7.96], [1.59, 7.31, 8.6], [6.89, 4.14, 8.54], [1.74, 1.61, 3.03], [1.59, 4.78, 9.38], [8.45, 2.65, 10.77], [0.96, 5.24, 6.73], [5.58, 8.11, 4.98], [3.58, 4.28, 1.51], [10.82, 3.42, 0.36], [5.51, 2.6, 0.23], [9.32, 8.0, 3.31], [2.21, 0.64, 5.64], [7.66, 8.84, 9.31], [6.65, 7.02, 7.65], [7.35, 6.22, 4.19], [9.75, 2.84, 3.9], [0.33, 9.11, 10.21], [8.53, 1.79, 7.45], [1.01, 8.87, 5.41], [2.68, 3.26, 7.56], [9.38, 0.04, 4.08], [8.87, 9.45, 1.21], [9.1, 5.05, 2.13], [1.45, 7.32, 3.22], [4.97, 5.83, 3.13], [2.85, 2.5, 10.67], [2.81, 5.12, 4.66], [6.27, 1.14, 8.85], [7.17, 0.79, 1.97], [4.84, 0.49, 4.96], [3.74, 9.47, 9.55], [9.61, 4.16, 8.53]], "Y": [[4.09, 9.2, 1.1], [2.27, 0.48, 9.54], [0.13, 7.16, 6.63], [2.96, 5.61, 7.69], [5.16, 5.92, 0.54], [1.21, 3.39, 4.32], [4.77, 2.85, 8.9], [9.0, 4.83, 10.68], [4.85, 4.2, 4.92]], "Zr": [[5.93, 0.7, 6.8], [8.38, 4.29, 3.95], [2.92, 5.94, 2.88], [7.0, 1.22, 10.81]]}}, "density": {"method": "The volume that VASP's r²SCAN+rVV10 gave after the learned potential's quench.", "known_error": "It was 4% from the measured density (root mean square) in 45 oxide glasses and dense films.", "g_per_cm3": 4.89}, "thermal_conductivity": {"method": "Calculated by the harmonic theory of Allen and Feldman, in r²SCAN+rVV10 without spin, by our plane-wave PAW DFT code. That relaxed the cell's atoms again at its volume, to 0.003 eV/Å, and found its force constants by perturbation theory, at 500 eV and Γ. They were interpolated to 4×4×4 wavevectors, with the long-ranged forces of the Born charges. A mode's diffusivity sums its couplings to the others by the heat flux, and we gave that sum's delta function a Gaussian's standard deviation of 1.2 meV, which is four spacings of the lower half of the modes. The modes have Bose–Einstein statistics, and the structure is frozen at every temperature. Anharmonicity, the long free paths of sound waves, any electrons' heat and a film's interfaces are left out.", "known_error": "It usually reads low, and it failed its check on films. For about 55 bulk oxide glasses at room temperature, it gave a median 0.8 of the measured value, and 0.65 to 1.1 for eight in ten. About a quarter of those were measured as diffusivities, which we multiplied by our own heat capacities. For 19 oxide and nitride films the median was 0.8 too, but that range was 0.5 to 1.6, and it predicted the changes between one laboratory's films no better than assuming none. In–Zn and In–Ga–Zn oxides read 0.45 to 0.75, and no oxide of Hf or Zr could be checked. Other temperatures are nearly unchecked, and the cold values can be much lower still, as Si₃N₄'s was at 100 K.", "at_300_k_w_per_m_k": 0.904, "along_x_y_and_z_at_300_k_w_per_m_k": [0.923, 0.855, 0.933], "by_temperature_w_per_m_k": {"100 K": 0.416, "150 K": 0.598, "200 K": 0.733, "250 K": 0.832, "300 K": 0.904, "400 K": 0.996, "500 K": 1.05, "600 K": 1.08}}, "dielectric_response": {"method": "Perturbation theory in r²SCAN+rVV10 by our DFT code, on a shifted 2×2×2 mesh, with the ions' part from the harmonic modes at Γ. One soft mode can dominate that part in a cell.", "known_error": "These weren't themselves checked against measurements. In 356 oxide cells both constants were a median 2% above those of a method in VASP, whose static constant erred by about 25% against measured oxides. That one was 1.6 to 1.8 times too high for five of nine films with much La or Zr, and only 0.4 to 0.6 of the four highest measured constants, those of Nb₂O₅, SrTa₂O₆, LaLuO₃ and a bismuth borate.", "electronic_dielectric_constant": 3.44, "static_dielectric_constant": 13.7, "mean_born_charges_e": {"Al": 2.78, "Hf": 4.55, "O": -2.14, "Y": 3.68, "Zr": 4.87}}, "run_times": ["r²SCAN+rVV10 relaxation, perturbation theory with a field and Allen–Feldman sums in our DFT code (100 atoms): 348 s on 16 vCPUs (AMD EPYC)."]}